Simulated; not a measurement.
{"formula": "Ti3AlC2", "space_group": "P6_3/mmc", "property": "core-level shift in X-ray photoemission", "of": {"line": "C 1s", "reference": "graphite, in space group 194"}, "method": {"name": "r²SCAN without spin–orbit coupling, with a core electron lifted to the Fermi level on one atom in a supercell of 108 atoms, and the valence electrons relaxed (ΔSCF). Our own script subtracts the reference crystal's result", "program": "VASP 6.6.1", "known_error": "In our tests on 43 lines of metals it missed the measured shifts by 0.3 eV on average, and Pd's and Pt's in intermetallics were about 0.6 too high."}, "notes": ["A positive shift is a higher binding energy than the reference's. The initial-state part is from the level's depth in the ground state, and the screening part is positive where the hole is screened less well than in the reference. Satellites, vibrations and surfaces are left out.", "The level's depth is from the crystal's own cell, and the screening part from two runs of the supercell with the same settings, with the hole and without. There the hole's atom is a species of its own, and the others may have softer PAW files.", "The reference was calculated at its measured structure."], "structure": {"cell": {"a": 3.069, "c": 18.631}, "sites": [["Ti", "2a", 0, 0, 0], ["Ti", "4f", "1/3", "2/3", 0.1271], ["Al", "2b", 0, 0, 0.25], ["C", "4f", "1/3", "2/3", 0.5694]], "relaxed_in": "r²SCAN", "starting_structure": "a calculated one from the Materials Project"}, "values": {"binding_energy_from_the_fermi_level_eV": 281.57, "binding_energy_shift_eV": -2.83, "initial_state_part_eV": -1.61, "screening_part_eV": -1.23, "counted_from": "the Fermi level", "reference_counted_from": "the Fermi level"}, "ground_state": {"method": "r²SCAN", "program": "our DFT code", "energy_above_hull_meV_per_atom": 0, "magnetic_order": "none"}, "run_times": {"this_property": ["VASP, r²SCAN ground state with its core levels, 2 runs: 23 s (4 atoms, 7,290 k-points) and 91 s (12 atoms, 768 k-points) on 16 vCPUs (AMD EPYC).", "VASP, r²SCAN ΔSCF core-level binding energy from a ground state and a core-hole run, 2 runs: 6.3 min (96 atoms, 48 k-points) and 95 min (108 atoms, 32 k-points) on 16 vCPUs.", "Together these used 27 vCPU-hours.", "Its runs, timed or not, include those on its reference."]}}